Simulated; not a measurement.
{"material": "amorphous Nb₂O₅", "defect": "S in place of O", "method": "These results are calculated by density functional theory, in the hybrid HSE06 unless a key names another functional. The film is modelled by 6 periodic cells, with no surface, which were chosen from 8 for a low energy and a wide gap. First the learned potential PET-MAD-S 1.6 quenched them from the melt at about 60 K/ps, with springs to keep hot anions from pairing. r²SCAN then aged each by keeping whichever of over 100 local disturbances lowered it, and r²SCAN+rVV10 relaxed it to zero stress. Plain r²SCAN then relaxed its atoms once more. Each site is a random O atom of a cell. The film only relaxes about the defect, and isn't melted or annealed with it, so an impurity that was there during growth may be bonded otherwise. Our plane-wave PAW DFT code relaxed each charge at fixed volume and spin, first in r²SCAN (500 eV) from distorted starts and from the neighbouring charges' structures, and then in HSE06 (450 eV) from the best of those, at Γ. Spin–orbit coupling and zero-point motion are left out. Charged cells have Kumagai and Oba's correction, and vertical levels that of Gake et al., both in our own code, with the film's dielectric constants from perturbation theory in r²SCAN, at Γ in one to three of its cells.", "known_error": "In our tests, mostly on vacancies, H and main-group guests in oxides and nitrides, a site's thermodynamic level in HSE06 moved by 0.05 eV in VASP at the same structures (root mean square), by 0.2 in a cell four times as large, and by 0.2 with 60% more starts, which moved a mean of six sites by 0.1. Most hardly moved, and a few by 1 eV or more. Those starts moved HSE06's vertical levels by 0.4 eV, and formation energies in both HSE06 and r²SCAN by 0.2, apart from two sites in Si₃N₄. Where we compared them, HSE06's gaps of such cells lay from about 1.5 eV under measured ones (SiO₂ and AlN) to about 1 over (Nb₂O₅), so whether a level near an edge is in a real film's gap isn't settled.", "check_against_measurements": "In HSE06, eleven vertical levels in amorphous oxides were 0.9 eV from measured absorption, photoemission and detrapping energies (root mean square), which misses our bar of 0.6, though an absorption also has the attraction that these leave out. The error in a change was 1.2 eV, against 2.1 for predicting none. HSE06's thermodynamic levels in two silicate glasses failed against redox potentials in melts: under 80% of pairs were in order, and changes were worse than predicting none. A melt compensates each charge and these cells don't, and the errors follow the defect's charge, by about 1 eV for each unit.", "warnings": ["Some of these results are doubtful; see the notes after them."], "definitions": "A level is the Fermi level at which two relaxed charges are equal in energy, whatever barrier lies between them. A vertical level keeps the atoms of its first charge, and has no attraction between electron and hole. Each method's edges are its own highest filled and lowest empty levels of the same cell with nothing added. They can be tail states, and they and the film's own traps can lie on the miscoordinated atoms that a fast quench leaves. U is the level at which a charge gains an electron less that at which it loses one. It is given only at sites where every carrier is on or beside the defect, so its mean needn't be the difference of the mean levels. A carrier counts as spread if under about half of it lies in a sphere of 15 atoms' volume. So small a cell can't hold a shallow, hydrogen-like state. A state with no unpaired electron is spin-restricted. Each method has its own state of each charge, which is the lowest that it found, except that one with a spread carrier has to be 0.7 eV lower to count, and one with a carrier trapped elsewhere 0.5 eV. Charges that weren't tried can be lower, as the film itself can trap further carriers. A bond is any contact within 0.45 Å of the covalent radii's sum that no third atom bridges at over 80°. Formation energies have the Fermi level at the method's own valence edge, and exchange atoms with orthorhombic S₈ and O₂ molecules. They leave out what the glass itself gained, where undoing the defect shows a gain.", "charges_tried": ["+2", "+1", "0", "−1"], "sites": 6, "levels": [{"charges": "+2/+1", "above_valence_edge_in_hse06_ev": {"mean": 3.35, "standard_deviation": 0.27, "sites": 6}, "below_conduction_edge_in_hse06_ev": {"mean": 0.96, "standard_deviation": 0.22, "sites": 6}, "above_valence_edge_by_site_in_hse06_ev": [3.06, 2.97, 3.61, 3.6, 3.42, 3.44], "above_valence_edge_in_r2scan_ev": {"mean": 2.48, "standard_deviation": 0.27, "sites": 6}, "notes_on_hse06": ["At 1 of the 6 sites the spin changes on the atoms beside the S, and hardly on the S itself."]}, {"charges": "+1/0", "above_valence_edge_in_hse06_ev": {"mean": 1.97, "standard_deviation": 0.16, "sites": 6}, "below_conduction_edge_in_hse06_ev": {"mean": 2.34, "standard_deviation": 0.15, "sites": 6}, "above_valence_edge_by_site_in_hse06_ev": [2.12, 1.76, 2.06, 1.81, 2.11, 1.95], "above_valence_edge_in_r2scan_ev": {"mean": 1.25, "standard_deviation": 0.16, "sites": 6}, "notes_on_hse06": ["At 1 of the 6 sites the spin changes on the atoms beside the S, and hardly on the S itself."]}, {"charges": "0/−1", "above_valence_edge_in_hse06_ev": {"mean": 4.05, "standard_deviation": 0.19, "sites": 6}, "below_conduction_edge_in_hse06_ev": {"mean": 0.26, "standard_deviation": 0.19, "sites": 6}, "above_valence_edge_by_site_in_hse06_ev": [4.08, 4.08, 4.12, 3.71, 4.28, 4.04], "above_valence_edge_in_r2scan_ev": {"mean": 3.15, "standard_deviation": 0.12, "sites": 6}, "notes_on_hse06": ["At all 6 sites the spin changes on the atoms beside the S, and hardly on the S itself."]}, {"charges": "+2/0", "above_valence_edge_in_hse06_ev": {"mean": 2.66, "standard_deviation": 0.17, "sites": 6}, "below_conduction_edge_in_hse06_ev": {"mean": 1.65, "standard_deviation": 0.11, "sites": 6}, "above_valence_edge_by_site_in_hse06_ev": [2.59, 2.37, 2.84, 2.71, 2.77, 2.69], "above_valence_edge_in_r2scan_ev": {"mean": 1.86, "standard_deviation": 0.15, "sites": 6}}], "vertical_levels": [{"from_charge": "+1", "to_charge": "+2", "above_valence_edge_in_hse06_ev": {"mean": 0.6, "standard_deviation": 1.1, "sites": 5}, "below_conduction_edge_in_hse06_ev": {"mean": 3.73, "standard_deviation": 1.11, "sites": 5}, "above_valence_edge_by_site_in_hse06_ev": [0.13, null, 0.16, 2.56, 0.14, 0.01], "notes_on_hse06": ["At 1 of the 6 sites there is no value, as a carrier lay away from the defect, the orbital nearest the gap wasn't the defect's, the changed state wasn't found on it, or a calculation failed. The mean leaves such sites out."]}, {"from_charge": "+1", "to_charge": "0", "above_valence_edge_in_hse06_ev": {"mean": 3.22, "standard_deviation": 0.29, "sites": 5}, "below_conduction_edge_in_hse06_ev": {"mean": 1.1, "standard_deviation": 0.27, "sites": 5}, "above_valence_edge_by_site_in_hse06_ev": [3.09, 2.81, 3.19, null, 3.51, 3.49], "notes_on_hse06": ["At 1 of the 6 sites there is no value, as a carrier lay away from the defect, the orbital nearest the gap wasn't the defect's, the changed state wasn't found on it, or a calculation failed. The mean leaves such sites out."]}, {"from_charge": "0", "to_charge": "+1", "above_valence_edge_in_hse06_ev": {"mean": 0.79, "standard_deviation": 0.21, "sites": 6}, "below_conduction_edge_in_hse06_ev": {"mean": 3.52, "standard_deviation": 0.23, "sites": 6}, "above_valence_edge_by_site_in_hse06_ev": [1.14, 0.73, 0.91, 0.58, 0.75, 0.62]}, {"from_charge": "−1", "to_charge": "0", "above_valence_edge_in_hse06_ev": {"mean": 3.11, "standard_deviation": 0.21, "sites": 6}, "below_conduction_edge_in_hse06_ev": {"mean": 1.2, "standard_deviation": 0.26, "sites": 6}, "above_valence_edge_by_site_in_hse06_ev": [3.3, 3.26, 2.92, 2.9, 3.36, 2.93]}], "u_by_charge_in_hse06_ev": {"+1": {"mean": -1.38, "standard_deviation": 0.3, "sites": 6}, "0": {"mean": 2.08, "standard_deviation": 0.15, "sites": 6}}, "states_in_hse06": [{"charge": "+2", "sites_by_where_its_carriers_lie": {"on or beside the defect": 6}, "sites_where_it_is_the_lowest_of_the_charges_tried_somewhere_in_the_gap": 6, "sites_by_unpaired_electrons": {"0": 6}, "sites_with_a_new_bond_between_anions": {"O–S": 6}, "bonds_of_the_added_S": {"Nb": {"mean_number": 1.3, "mean_length_angstrom": 2.55}, "O": {"mean_number": 1.0, "mean_length_angstrom": 1.65}}, "formation_energy_in_r2scan_ev": {"mean": -0.64, "standard_deviation": 0.38, "sites": 6}}, {"charge": "+1", "sites_by_where_its_carriers_lie": {"on or beside the defect": 6}, "sites_where_it_is_the_lowest_of_the_charges_tried_somewhere_in_the_gap": 0, "sites_by_unpaired_electrons": {"1": 6}, "sites_by_element_with_most_spin": {"S": 5, "Nb": 1}, "sites_with_a_new_bond_between_anions": {"O–S": 1}, "spin_on_the_added_S_where_the_state_has_unpaired_electrons": {"mean": 0.71, "standard_deviation": 0.32, "sites": 6}, "bonds_of_the_added_S": {"Nb": {"mean_number": 2.0, "mean_length_angstrom": 2.59}, "O": {"mean_number": 0.2, "mean_length_angstrom": 1.7}}, "formation_energy_in_r2scan_ev": {"mean": 1.84, "standard_deviation": 0.38, "sites": 6}}, {"charge": "0", "sites_where_it_is_the_lowest_of_the_charges_tried_somewhere_in_the_gap": 6, "sites_by_unpaired_electrons": {"0": 6}, "bonds_of_the_added_S": {"Nb": {"mean_number": 2.5, "mean_length_angstrom": 2.52}}, "formation_energy_in_r2scan_ev": {"mean": 3.09, "standard_deviation": 0.29, "sites": 6}}, {"charge": "−1", "sites_by_where_its_carriers_lie": {"on or beside the defect": 6}, "sites_where_it_is_the_lowest_of_the_charges_tried_somewhere_in_the_gap": 6, "sites_by_unpaired_electrons": {"1": 6}, "sites_by_element_with_most_spin": {"Nb": 6}, "spin_on_the_added_S_where_the_state_has_unpaired_electrons": {"mean": 0.01, "standard_deviation": 0.02, "sites": 6}, "bonds_of_the_added_S": {"Nb": {"mean_number": 2.3, "mean_length_angstrom": 2.46}}, "formation_energy_in_r2scan_ev": {"mean": 6.24, "standard_deviation": 0.28, "sites": 6}}], "film": {"cells": 6, "atoms_in_a_cell": {"Nb": 30, "O": 75}, "atoms_of_all_its_cells_by_number_of_bonds_in_r2scan": {"Nb": {"4": 2, "5": 55, "6": 112, "7": 11}, "O": {"1": 3, "2": 316, "3": 127, "4": 4}}, "density_in_r2scan_rvv10_g_per_cm3": 4.32, "static_dielectric_constant_in_r2scan": 28.46, "electronic_dielectric_constant_in_r2scan": 4.97, "gap_in_hse06_ev": 4.31, "gap_in_r2scan_ev": 3.21, "cells_found_to_trap_one_hole_stably_with_nothing_added_in_hse06": "6 of 6", "level_of_that_hole_above_valence_edge_in_hse06_ev": {"mean": 1.13, "standard_deviation": 0.15, "sites": 6}, "cells_found_to_trap_one_electron_stably_with_nothing_added_in_hse06": "6 of 6", "level_of_that_electron_above_valence_edge_in_hse06_ev": {"mean": 3.94, "standard_deviation": 0.12, "sites": 6}}, "notes_on_the_results": {"warnings": ["A later check found that this learned potential's quench tends to leave Nb₂O₅ too open. We haven't tested how that affects the defects."]}, "run_times": ["a batch of r²SCAN relaxations in our DFT code, 148 runs (105 atoms): 14 to 888 s each on 16 vCPUs (AMD EPYC, Intel Xeon).", "a batch of HSE06 relaxations in our DFT code, 52 runs (2 to 105 atoms): 22 to 998 s each on 16 vCPUs (AMD EPYC).", "a batch of HSE06 single points in our DFT code, 6 runs (105 atoms): 159 to 310 s each on 16 vCPUs (AMD EPYC)."]}